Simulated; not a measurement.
{"formula": "RbAgGa2Br8", "space_group": "P-3", "property": "relaxed structure and formation energy", "method": {"name": "r²SCAN+rVV10", "program": "dft"}, "notes": ["A learned potential took the relaxation's first steps, and DFT finished it. No distortion of lower symmetry was looked for, except any that an order of spins or orbitals brings, so the crystal may be unstable against one.", "The hull is built from a list of measured and predicted phases of these elements, in the same method. Most of those were relaxed by a learned potential and then loosely by DFT, which in a few left the potential's cell as it was.", "In our tests the cohesive energies of 22 transition metals missed by 0.4 eV per atom on average, and a compound carries its elements' errors in proportion.", "A label such as Br1 counts that element's sites, in the structure's order.", "The formation energy is relative to bcc Rb, fcc Ag, α-Ga and solid Br₂.", "Our list of phases has no other structure of this formula, so none was compared.", "r²SCAN+rVV10 puts Cu's and Ag's filled d levels too high, so such a compound's gap is typically 1 to 2 eV too narrow, and can close."], "structure": {"cell": {"a": 6.679, "c": 9.625}, "sites": [["Rb", "1a", 0, 0, 0], ["Ag", "1b", 0, 0, 0.5], ["Ga", "2d", "1/3", "2/3", 0.2479], ["Br", "2d", "1/3", "2/3", 0.0054], ["Br", "6g", -0.0048, 0.3364, 0.3219]], "relaxed_in": "r²SCAN+rVV10", "before_relaxation": {"source": "a calculated one from the Alexandria database", "space_group": "P-3", "cell": {"a": 6.931, "c": 10.056}, "sites": [["Rb", "1a", 0, 0, 0], ["Ag", "1b", 0, 0, 0.5], ["Ga", "2d", "1/3", "2/3", 0.2506], ["Br", "2d", "1/3", "2/3", 0.0156], ["Br", "6g", 0.0104, 0.336, 0.3217]]}}, "values": {"formation_energy_eV_per_atom": -1.077, "energy_above_hull_meV_per_atom": 0, "cohesive_energy_eV_per_atom": 2.9, "band_gap_eV": 2.89, "gap_is_direct": false, "least_direct_gap_eV": 2.96, "density_g_per_cm3": 4.34, "volume_Å3_per_atom": 30.98, "magnetic_order": "none", "dimensions_of_bonding": 3, "is_polar": false, "nearest_neighbours_Å": {"Ga–Br": 2.33, "Ag–Br": 2.84, "Rb–Br": 3.84}, "neighbours": {"Rb": "12 Br (6 at 3.84 and 6 at 3.86 Å) [RbBr₁₂ cuboctahedron]", "Ag": "6 Br at 2.84 Å [AgBr₆ octahedron]", "Ga": "4 Br (1 at 2.33 and 3 at 2.34 Å) [GaBr₄ tetrahedron]", "Br1": "1 Ga at 2.33 Å and 3 Rb at 3.86 Å", "Br2": "1 Ga at 2.34 Å, 1 Ag at 2.84 Å (Ga–Br–Ag 123°) and 1 Rb at 3.84 Å"}, "lowest_mixture_of_other_formulas": [{"formula": "AgGaBr4", "space_group": "P-42c", "share_of_atoms": 0.5, "formation_energy_eV_per_atom": -0.764, "structure_is_by_analogy": true}, {"formula": "RbGaBr4", "space_group": "P2_1/c", "share_of_atoms": 0.5, "formation_energy_eV_per_atom": -1.372, "structure_is_by_analogy": true}], "energy_above_that_mixture_meV_per_atom": -9}, "notes_on_the_results": {"notes": ["Through its 6 Br, Ag shares corners with 6 Ga. Through its 4 Br, Ga shares corners with 3 Ag. That count leaves out Rb.", "No moments survive from a start with parallel spins.", "The band gap is indirect, from M to Γ. The least direct gap lies at Γ."], "on_the_method": {"known_error": "On compounds with a large volume per atom in our tests, it missed measured formation enthalpies by 0.06 eV per atom and volumes by 1.7% on average. Its competing phases and elements may have used any of our builds. Put on one zero, their energies agreed within 0.13 meV per atom in nine of ten, but about one magnetic run in fifty ended in another state."}}, "run_times": {"relaxation_and_ground_state": ["The learned potential PET-MAD, first guess at the structure, which DFT may not use (12 atoms): 9 s on 4 vCPUs (AMD EPYC).", "r²SCAN+rVV10 single point (12 atoms, 24 k-points, spin-polarised): 9 s on 4 vCPUs (AMD EPYC).", "r²SCAN+rVV10 single point (12 atoms, 150 k-points): 9 s on 16 vCPUs (Intel Xeon).", "r²SCAN+rVV10 relaxation (12 atoms, 24 k-points, 7 steps): 15 s on 16 vCPUs (Intel Xeon).", "r²SCAN+rVV10 single point with band energies (12 atoms, 24 k-points, bands at 31 k-points): 6 s on 16 vCPUs (Intel Xeon).", "r²SCAN+rVV10 single point with band energies (12 atoms, 24 k-points, bands at 10 k-points): 8 s on 4 vCPUs (AMD EPYC).", "Together these used 9.7 vCPU-minutes."]}}